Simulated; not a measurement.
{"formula": "MnPd2Au9", "space_group": "P4/mmm", "property": "magnetic ground state among collinear orders", "method": {"name": "r²SCAN", "program": "dft", "known_error": "On metals of V to Ni other than oxides and halides in our tests, it told rightly whether a magnet has a net moment or is an antiferromagnet in 82 of 96, made strong magnets' net moments 14% too large on average, and gave moments to 13 of 22 that have no magnetic order. Its competing phases and elements may have used any of our builds. Put on one zero, their energies agreed within 0.13 meV per atom in nine of ten, but about one magnetic run in fifty ended in another state."}, "notes": ["The moments are spins alone, and a site's is that within a sphere whose radius is about 0.4 of its atom's shortest bond.", "A label such as Au1 counts that element's sites, in the structure's order.", "The values with spin–orbit coupling rest on a further run, with no atom moved and the spins started along c. All the others leave it out.", "Moments that are too large can reverse the polarisation's sign, as they do in iron.", "In our tests r²SCAN made most magnetic metals' net moments too large, a few by over half. A weak moment can be several times too large, and even a large one may not be real."], "caution": "Some of these results are doubtful; see the notes after them.", "values": {"magnetic_order": "ferromagnetic", "kind_of_order_is_decided_in_this_method": true, "net_moment_μB_per_formula_unit": 4.67, "magnetisation_T": 0.27, "site_moments_μB": {"Mn": 4.38, "Pd": -0.04, "Au1": 0.06, "Au4": 0.04}, "spin_polarisation_at_fermi_level_percent": -9, "with_spin_orbit": {"sizes_of_spin_moments_μB": {"Mn": 4.35}, "net_spin_moment_μB_per_formula_unit": 4.54}, "without_it_on_the_same_k_points": {"sizes_of_spin_moments_μB": {"Mn": 4.36}, "net_spin_moment_μB_per_formula_unit": 4.53}, "list_of_orders": [{"order": "parallel spins", "energy_meV_per_magnetic_atom": 0}, {"order": "spins opposed in half of the Mn–Mn pairs at 4.08 Å and none at 12.16 Å", "energy_meV_per_magnetic_atom": 7.9}, {"order": "spins opposed in half of the Mn–Mn pairs at 4.08 Å and half at 12.16 Å", "energy_meV_per_magnetic_atom": 9.2}, {"order": "spins opposed in half of the Mn–Mn pairs at 4.08 Å and all at 12.16 Å", "energy_meV_per_magnetic_atom": 9.4}, {"order": "spins opposed in all of the Mn–Mn pairs at 4.08 Å and none at 12.16 Å", "energy_meV_per_magnetic_atom": 43}]}, "structure": {"cell": {"a": 4.09, "c": 12.11}, "sites": [["Mn", "1a", 0, 0, 0], ["Pd", "2g", 0, 0, 0.3337], ["Au", "1c", 0.5, 0.5, 0], ["Au", "2e", 0, 0.5, 0.5], ["Au", "2h", 0.5, 0.5, 0.3337], ["Au", "4i", 0, 0.5, 0.1659]], "relaxed_in": "r²SCAN", "starting_structure": "a calculated one from the Alexandria database"}, "ground_state": {"method": "r²SCAN", "program": "dft", "energy_above_hull_meV_per_atom": 24}, "notes_on_the_results": {"notes": ["By their coarse meshes of k-points, the list's energies can be several meV off.", "The polarisation is averaged over about 0.1 eV, and is negative since it favours the minority spin.", "This is the lowest state found from seven collinear starts. The list's distances and energies, per Mn, are from rougher runs with fewer k-points, on the structure relaxed from parallel spins. With the two compared states relaxed and with the full k-points, the best other state lies 7.6 meV per Mn higher. The list leaves out further states, from +10.2 up."]}}